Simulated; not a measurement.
{"material": "amorphous Hf₇₉Sr₂₁ oxide", "family": "amorphous high-κ oxides", "design": {"base": "Hf", "second": "Sr", "second_percent": 21, "third": null, "third_percent": 0, "fourth": null, "fourth_percent": 0, "nitrogen": 0}, "nominal_atomic_percent": {"Hf": 28.32, "O": 64.16, "Sr": 7.53}, "method": "One cell of this glass, which learned potentials quenched from the melt and DFT then relaxed. One cell's values scatter about the glass's. Springs kept the hot anions from pairing. So fast a quench leaves more disorder than a real glass has, and the composition may really crystallise or unmix. VASP then calculated the cells in r²SCAN+rVV10 at one k-point, without spin. A cell counts as relaxed if no force is over 0.15 eV/Å. A learned potential proposes how the ions follow a strain or a field, and directions in which it slides are pinned. That can leave one cell's modulus a fifth too high. The moduli are Voigt's averages, an upper bound. Neighbours are counted within 1.32 times the cation's usual distance to its three nearest anions, and their means are over the cations. The mean bond length averages each kind of bond's median. The formation energy is from the elements' crystals and molecules, whose runs had their own cutoff and k-meshes, with no correction. The electrons' responses are plain r²SCAN's. The spectrum is of independent electrons on a finer mesh, with the empty bands raised by HSE06's shift. Tauc's line is fitted where α is 30,000 to 200,000 per cm, and no gap is given where it ends well below the cells' lowest transitions. The index is at 633 nm, from ε∞ in a finite field, with that spectrum's dispersion.", "check_against_measurements": {"summary": "Against measurements on dense films and bulk glasses of oxides and oxynitrides, this method's mean error, and its root-mean-square error in a change, were: density 1% low and 5% (45 cases); Young's modulus 18% low and 21% (29 cases); index 1% high and 3% (34 cases); dielectric constant κ 3% low and 37% (76 cases); Tauc gap 13% low and 23% (31 cases, and 1 with no value). Over amorphous materials of all sorts, they were 1% high and 2% for 50 bond lengths, and 1% high and 13% for 53 coordination numbers. No formation energy or thermal conductivity was compared.", "properties": {"density": {"bar": "met", "least_change_taken_as_resolved": "12%"}, "Young's modulus": {"bar": "missed, with an error in a change of 21% (23% among films), against a bar of 11% and 64% for predicting no change", "least_change_taken_as_resolved": "26%"}, "refractive index": {"bar": "missed, with an error in a change of 4.1% among films, against a bar of 3.5% and 19% for predicting no change", "least_change_taken_as_resolved": "7%"}, "dielectric constant κ": {"bar": "missed, with an error in a change of 37% (45% among films), against a bar of 15% and 90% for predicting no change", "least_change_taken_as_resolved": "57%"}, "Tauc gap": {"bar": "missed, with an error in a change of 23%, against a bar of 9% and 39% for predicting no change", "least_change_taken_as_resolved": "26%"}, "mean bond length": {"bar": "missed, with an error in a change of 2.7% among films, against a bar of 2% and 22% for predicting no change", "least_change_taken_as_resolved": "4%"}, "mean coordination number": {"bar": "missed, with an error in a change of 13% (15% among films), against a bar of 10% and 69% for predicting no change", "least_change_taken_as_resolved": "17%"}}}, "atoms_in_the_cell": {"Hf": 28, "O": 63, "Sr": 7}, "density_g_per_cm3": 8.644, "youngs_modulus_gpa": 108.419, "mean_coordination": 6.657, "mean_bond_length_angstrom": 2.223, "formation_energy_ev_per_atom": -3.656, "static_dielectric_constant": 19.345, "refractive_index": 2.039, "tauc_gap_ev": 5.349, "bulk_modulus_gpa": 107.643, "shear_modulus_gpa": 40.694, "electronic_dielectric_constant": 4.038, "hse06_gap_between_levels_at_gamma_ev": 5.185, "failures": [], "structure_from_the_learned_potential": {"cubic_cell_side_angstrom": 10.863, "positions_angstrom": {"Hf": [[2.043, 3.671, 7.703], [10.587, 5.187, 3.305], [5.247, 1.807, 1.756], [8.798, 7.291, 4.66], [9.457, 9.644, 6.717], [4.217, 2.355, 9.563], [1.659, 8.835, 4.576], [6.378, 4.962, 3.467], [2.299, 0.367, 1.396], [5.521, 4.378, 6.768], [10.244, 5.157, 10.165], [1.336, 7.345, 1.664], [2.412, 0.404, 7.082], [8.211, 8.563, 9.771], [8.142, 3.448, 1.073], [6.292, 5.798, 10.118], [10.857, 2.441, 1.964], [2.74, 4.176, 1.169], [7.651, 0.355, 0.271], [3.671, 7.249, 6.706], [2.579, 6.276, 9.67], [5.884, 10.563, 7.464], [0.373, 6.167, 6.887], [3.578, 6.17, 3.643], [8.318, 6.82, 1.569], [6.99, 7.495, 6.987], [1.022, 8.89, 9.195], [7.394, 2.753, 8.858]], "O": [[4.0, 5.485, 5.499], [4.431, 3.265, 0.546], [5.36, 6.242, 7.516], [6.873, 5.179, 1.218], [5.842, 3.68, 4.921], [10.288, 7.187, 2.464], [9.928, 9.234, 8.831], [0.865, 10.246, 7.627], [8.925, 9.7, 0.488], [9.37, 7.375, 6.796], [1.554, 7.627, 6.252], [6.439, 0.196, 1.966], [1.407, 10.417, 10.571], [0.682, 0.709, 2.584], [0.505, 6.812, 8.917], [8.311, 5.626, 3.36], [1.299, 3.979, 2.697], [5.29, 8.626, 6.778], [2.82, 4.171, 9.766], [9.181, 0.632, 6.149], [3.68, 1.151, 2.782], [1.227, 4.504, 6.0], [7.098, 6.254, 5.418], [9.869, 3.254, 3.592], [1.808, 2.252, 0.852], [8.962, 1.528, 1.631], [6.614, 9.978, 9.963], [7.985, 8.231, 2.983], [8.556, 1.236, 9.416], [10.458, 8.975, 4.867], [6.738, 2.263, 0.105], [5.823, 0.334, 5.66], [3.957, 3.177, 7.128], [1.845, 9.159, 2.477], [7.494, 3.413, 6.99], [4.121, 0.756, 0.172], [3.042, 6.223, 1.61], [2.556, 5.704, 7.728], [0.019, 4.277, 8.335], [9.421, 6.988, 10.681], [8.187, 4.358, 9.977], [9.571, 4.978, 1.41], [1.523, 6.643, 3.64], [4.057, 4.255, 2.906], [2.029, 7.996, 10.782], [1.446, 2.061, 6.462], [5.433, 6.691, 3.184], [6.909, 7.565, 0.295], [4.497, 6.565, 10.159], [3.592, 8.007, 4.715], [7.48, 6.824, 8.816], [2.891, 8.119, 8.474], [4.002, 10.59, 8.102], [7.647, 9.376, 7.835], [7.818, 8.886, 5.477], [5.678, 4.034, 9.03], [1.129, 5.506, 0.314], [2.407, 1.832, 8.785], [10.247, 3.121, 0.105], [2.448, 10.494, 5.251], [10.114, 5.72, 5.149], [5.823, 1.509, 8.513], [6.773, 3.027, 2.623]], "Sr": [[9.659, 10.039, 2.741], [7.386, 1.811, 4.795], [0.078, 1.303, 9.51], [10.087, 3.014, 6.049], [3.092, 2.817, 4.619], [4.412, 9.122, 10.266], [5.791, 9.179, 3.994]]}}, "structure_relaxed_by_dft": {"cubic_cell_side_angstrom": 10.834, "positions_angstrom": {"Hf": [[2.032, 3.656, 7.675], [10.552, 5.169, 3.306], [5.234, 1.827, 1.743], [8.803, 7.29, 4.627], [9.456, 9.607, 6.71], [4.207, 2.343, 9.51], [1.656, 8.808, 4.546], [6.362, 4.961, 3.484], [2.311, 0.341, 1.41], [5.52, 4.379, 6.748], [10.209, 5.171, 10.132], [1.306, 7.32, 1.653], [2.409, 0.399, 7.062], [8.194, 8.552, 9.741], [8.136, 3.456, 1.083], [6.278, 5.784, 10.091], [0.007, 2.419, 1.964], [2.726, 4.16, 1.152], [7.624, 0.363, 0.269], [3.666, 7.23, 6.686], [2.574, 6.247, 9.636], [5.877, 10.528, 7.476], [0.377, 6.136, 6.856], [3.563, 6.145, 3.627], [8.278, 6.821, 1.567], [6.977, 7.462, 6.96], [1.026, 8.855, 9.163], [7.386, 2.765, 8.839]], "O": [[4.018, 5.465, 5.487], [4.425, 3.265, 0.518], [5.343, 6.233, 7.532], [6.849, 5.178, 1.216], [5.803, 3.637, 4.906], [10.236, 7.177, 2.506], [9.905, 9.23, 8.813], [0.857, 10.196, 7.571], [8.895, 9.683, 0.507], [9.352, 7.373, 6.77], [1.549, 7.615, 6.231], [6.439, 0.209, 1.986], [1.433, 10.374, 10.537], [0.666, 0.667, 2.569], [0.499, 6.784, 8.892], [8.292, 5.62, 3.354], [1.286, 3.971, 2.683], [5.275, 8.607, 6.765], [2.803, 4.151, 9.731], [9.166, 0.605, 6.071], [3.682, 1.138, 2.787], [1.247, 4.487, 5.943], [7.054, 6.189, 5.413], [9.823, 3.239, 3.577], [1.803, 2.234, 0.858], [8.938, 1.525, 1.626], [6.59, 9.968, 9.912], [7.933, 8.225, 2.977], [8.541, 1.236, 9.381], [10.421, 8.933, 4.837], [6.734, 2.273, 0.107], [5.797, 0.348, 5.674], [3.964, 3.161, 7.143], [1.911, 9.124, 2.448], [7.489, 3.402, 6.961], [4.117, 0.756, 0.182], [3.021, 6.208, 1.608], [2.538, 5.683, 7.688], [0.02, 4.272, 8.296], [9.418, 7.008, 10.672], [8.173, 4.374, 9.951], [9.538, 4.999, 1.398], [1.508, 6.629, 3.63], [4.039, 4.232, 2.89], [2.007, 7.953, 10.746], [1.445, 2.048, 6.43], [5.415, 6.682, 3.166], [6.876, 7.559, 0.28], [4.478, 6.539, 10.144], [3.577, 7.975, 4.699], [7.483, 6.808, 8.796], [2.887, 8.089, 8.445], [3.987, 10.567, 8.114], [7.636, 9.344, 7.808], [7.787, 8.847, 5.456], [5.676, 4.026, 8.998], [1.127, 5.477, 0.312], [2.381, 1.82, 8.754], [10.214, 3.127, 0.117], [2.457, 10.459, 5.231], [10.066, 5.684, 5.156], [5.828, 1.506, 8.496], [6.76, 3.038, 2.617]], "Sr": [[9.518, 10.095, 2.802], [7.357, 1.8, 4.759], [0.084, 1.285, 9.521], [10.059, 2.987, 6.028], [3.118, 2.793, 4.622], [4.399, 9.079, 10.259], [5.754, 9.178, 3.99]]}}, "run_times": ["melt and quench on the learned potential PET-MAD-S 1.6 (with VASP's single points, to correct its pressure), 6 runs (98 to 100 atoms): 6,552 to 9,594 s each on 4 vCPUs (AMD EPYC, Intel Xeon).", "r²SCAN+rVV10 relaxation in VASP, 6 runs (98 to 100 atoms): 321 to 2,316 s each on 16 vCPUs (AMD EPYC).", "r²SCAN response to a field in VASP, 4 runs (98 to 100 atoms): 1,190 to 5,933 s each on 16 vCPUs (AMD EPYC).", "r²SCAN+rVV10 force constants in VASP, 4 runs (98 to 100 atoms): 609 to 1,777 s each on 16 vCPUs (AMD EPYC).", "r²SCAN+rVV10 elastic constants in VASP, 6 runs (98 to 100 atoms): 743 to 1,917 s each on 16 vCPUs (AMD EPYC).", "HSE06 levels in VASP, 4 runs (98 to 100 atoms): 218 to 458 s each on 16 vCPUs (AMD EPYC).", "r²SCAN optical spectrum in VASP, 4 runs (98 to 100 atoms): 550 to 719 s each on 16 vCPUs (AMD EPYC)."]}